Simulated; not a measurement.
{"formula": "Ce2Ge3O9", "space_group": "P-1", "property": "magnetic ordering temperature, exchange couplings and magnons", "method": {"name": "r²SCAN+U (U = 1 eV on Ce) fit to collinear orders' energies, with a classical Monte Carlo", "program": "The DFT code and UppASD 6.0.2", "known_error": "Our tests had too few crystals with such spins to give its error."}, "notes": ["These values belong to the calculated collinear order, which may well not be the real one, and another order would have others.", "The couplings are from the energies of collinear orders, with the relaxed crystal held. 24 runs were made, in cells of up to 56 atoms. The k-meshes have 18 to 36 points.", "The Curie–Weiss temperature is much rougher than an ordering temperature, and can have the wrong sign where couplings compete.", "With the same couplings, quantum spins S would have mean-field and Curie–Weiss temperatures (S + 1)/S times as large as these classical ones.", "With a U the couplings and magnons may still be too strong. Classical spins order too low, which can hide that in the temperature.", "An element's sites are numbered as they come in the structure.", "The remaining notes are on the crystal's structure and ground state.", "In our tests on UO₂, CeO₂ and CeF₃, the gap in r²SCAN+U was about 1 to 3 eV too narrow (against the measured gaps in Chen and Kaltsoyannis, J. Phys. Chem. C 126, 11426, 2022; Lukens et al., Chemical Science, 2023; and Itoh et al., Journal of Luminescence, 2009).", "r²SCAN+U can choose the wrong magnetic order, or give one to a crystal that really has none."], "caution": "The crystal's structure or ground state is in some doubt; see the notes after the results.", "structure": {"cell": {"a": 5.719, "b": 7.712, "c": 8.765, "alpha": 107.81, "beta": 108.37, "gamma": 91.3}, "sites": [["Ce", "2i", 0.1336, 0.1984, 0.2173], ["Ce", "2i", 0.1869, 0.8156, 0.4147], ["Ge", "2i", 0.2384, 0.5141, 0.0028], ["Ge", "2i", 0.3366, 0.4878, 0.66], ["Ge", "2i", 0.4284, 0.0746, 0.8539], ["O", "2i", 0.0092, 0.6752, 0.0458], ["O", "2i", 0.1232, 0.0127, 0.6966], ["O", "2i", 0.1325, 0.5197, 0.7795], ["O", "2i", 0.1722, 0.291, 0.4999], ["O", "2i", 0.2906, 0.9923, 0.9982], ["O", "2i", 0.3533, 0.5371, 0.2338], ["O", "2i", 0.4031, 0.683, 0.6183], ["O", "2i", 0.4179, 0.9688, 0.3035], ["O", "2i", 0.4672, 0.3273, 0.954]], "relaxed_in": "r²SCAN+U (U = 1 eV on Ce)", "starting_structure": "a calculated one from the Materials Project"}, "values": {"curie_temperature_K": null}, "ground_state": {"method": "r²SCAN+U", "program": "dft", "energy_above_hull_meV_per_atom": 0, "magnetic_order": "ferromagnetic", "kind_of_order_is_decided_in_this_method": false}, "notes_on_the_results": {"notes": ["Because of the f moments of Ce, none of the figures below is given as a value.", "They are fitted to E = −Σ J e·e over pairs of unit vectors, so a positive J favours parallel spins. There are 16 couplings, out to 6.7 Å, which take in those of longer bonds. Of the couplings, 2 are too small to tell from none, and taken as none. The fit misses the energies by 0.00 meV per spin, where those energies span 0.25 meV per spin. The spins are Ce1 1.0 and Ce2 1.0 μB, by the orders' net moments. Spin–orbit coupling is left out, and the functional describes the f moments of Ce badly, so what follows may be far from the truth.", "The chief couplings in meV, each with the first atom's number of such neighbours: Ce2–Ce2 +0.16 (1 at 3.82 Å), +0.03 (1 at 4.09 Å), 0.00 (2 at 5.72 Å); Ce1–Ce2 +0.04 (1 at 3.83 Å), 0.00 (1 at 4.21 Å), −0.01 (1 at 4.22 Å), −0.03 (1 at 4.51 Å), 0.00 (1 at 5.22 Å), 0.00 (1 at 6.73 Å); Ce1–Ce1 +0.17 (1 at 3.90 Å), 0.00 (2 at 5.72 Å), 0.00 (1 at 5.97 Å), −0.01 (1 at 6.29 Å), 0.00 (1 at 6.70 Å).", "All of one atom's couplings add up to: Ce1 +0.18, Ce2 +0.18 meV.", "Cooled in UppASD, the model ends in another collinear order, 0.03 meV per spin below this order. That gain is 25.3% of the cooled state's energy. In that state the Ce1–Ce2 pairs at 4.51 Å that are parallel in this order have a mean cosine of −1.00, and the Ce1–Ce1 pairs at 6.29 Å that are parallel in this order have a mean cosine of −1.00.", "In a classical Monte Carlo (UppASD) the cooled state orders at 0.29 K, against 0.91 K in mean field. That state isn't the collinear order that was calculated. The Curie–Weiss temperature is +0.68 K for these classical spins.", "The remaining notes are on the crystal's structure and ground state.", "The magnetic order is undecided, since the lowest states are too close to rank with confidence."]}, "run_times": {"this_property": ["r²SCAN+U single point, 24 runs (spin-polarised): from 58 s (28 atoms, 36 k-points) to 5.7 min (56 atoms, 18 k-points) on 16 vCPUs, summing to 62 min.", "UppASD, classical Heisenberg Monte Carlo temperature scan with the model's ground state (4 spins and 22 couplings per cell, supercells of some thousands of spins): 35 s on 16 vCPUs (AMD EPYC).", "Together these used 17 vCPU-hours."]}}